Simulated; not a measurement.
{"formula": "Ge4Se3S", "space_group": "P-1", "property": "point defect", "of": {"defect": "Ga on Ge's site", "site": ["Ge", "2i", 0.244, 0.8698, 0.3799]}, "method": {"name": "HSE06 supercell at one k-point, with the atoms relaxed from where r²SCAN+rVV10 left them after a search in PBEsol, and corrected for its size, with r²SCAN+rVV10's changes of energy in a larger supercell of 144 atoms", "program": "VASP 6.6.1, with our DFT code for the band gap and the permittivities, and pydefect 0.10.1 for the correction", "known_error": "Twenty donors' levels were 0.13 eV from measured ones on average, but the eight deeper than 0.1 eV were 0.3 off and the worst 1.2; those tests had no larger supercell and no relaxation in the hybrid."}, "notes": ["Only the nearest neighbours are listed, so longer bonds may be left out. An element's sites are numbered in the order in which the structure lists them.", "The remaining notes are on the crystal's structure and ground state.", "The gap in r²SCAN+rVV10 is typically 20 to 30% too narrow, by our tests."], "values": {"host_band_gap_eV": 1.46, "stable_charges": [1, -1], "further_charges_may_be_stable": true, "transition_levels": [{"charges": "+1/-1", "above_valence_band_eV": 0.48, "below_conduction_band_eV": 0.98}]}, "structure": {"cell": {"a": 5.877, "b": 5.877, "c": 11.481, "alpha": 101.78, "beta": 102.24, "gamma": 100.62}, "sites": [["Ge", "2i", 0.1279, 0.2457, 0.1247], ["Ge", "2i", 0.2415, 0.6162, 0.6207], ["Ge", "2i", 0.244, 0.8698, 0.3799], ["Ge", "2i", 0.3624, 0.255, 0.8678], ["Se", "2i", 0.2074, 0.6968, 0.1511], ["Se", "2i", 0.2975, 0.8065, 0.8499], ["Se", "2i", 0.3034, 0.2988, 0.3547], ["S", "2i", 0.1889, 0.2113, 0.6501]], "relaxed_in": "r²SCAN+rVV10", "starting_structure": "an ordered model of a disordered alloy, made by putting other elements into a structure from the Materials Project or the Crystallography Open Database and relaxing it with the learned potential PET-OMat"}, "ground_state": {"method": "r²SCAN+rVV10", "program": "our DFT code", "energy_above_hull_meV_per_atom": 31, "magnetic_order": "none"}, "notes_on_the_results": {"notes": ["Charges from +1 to −1 were calculated, in a supercell of 64 atoms whose images lie 11.8 Å apart. There, at one mean-value k-point, away from Γ, VASP relaxed 31 defect structures with PBEsol, and then, with r²SCAN+rVV10, the best at each charge that the defect held. A relaxation stops, often at its first step in the second functional, once it is predicted to gain under 4 meV more in the first or 8 meV in the second, and that gain is counted. One that runs out of steps may have up to 50 meV left. The size correction (after Kumagai and Oba) uses a static permittivity of 17 to 22 by axis. Each of three sites of Ge had its own search through the charges. The numbers here are for the site Ge3, on which the defect costs least in r²SCAN+rVV10, to within 0.05 eV, at a charge of 0. Of the four sites that Ge has, only three were calculated.", "VASP then relaxed the perfect cell and three of the defect's structures in HSE06, on the same lattice but without dispersion forces. The perfect cell's atoms moved by up to 0.01 Å, which gained 0.02 eV, and the defect's structures were given the same moves beforehand. The valence-band top is the perfect cell's highest level, moved by r²SCAN's step from its k-point to the true top. The gap of 1.46 eV is HSE06's by our DFT code on r²SCAN's structure, plus the 0.01 eV by which relaxing widened it at the cell's k-point.", "With r²SCAN+rVV10, VASP also relaxed the states that are stable or nearly so in a larger supercell, of 144 atoms whose images lie 15.6 Å apart, and corrected them likewise. That changed their energies by 0.00 eV at +1, +0.01 eV at 0 and −0.01 eV at −1. HSE06 wasn't run in that cell, and its energies at those charges are given the same changes.", "As the Fermi level rises through the gap, the defect's charge goes from +1 to −1. (+1/−1) lies 0.48 eV above the valence-band top and 0.98 eV below the conduction-band bottom. It takes more than one electron at once, but there the charge 0 lies 0.00 eV higher, so near that a negative U isn't shown.", "Counting from the valence-band top, the study from r²SCAN+rVV10's energies, in HSE06's gap of 1.45 eV on r²SCAN's structure, has (+1/0) at 0.31 eV; (0/−1) at 0.45 eV.", "At a charge of −1, it has 1 S at 2.62 Å, 2 Se at 2.72 to 2.76 Å and 2 Ge at 3.17 Å, where Ge had 1 S at 2.43 Å and 2 Se at 2.56 Å, and lies 0.3 Å off the site. At a charge of +1, it has 1 S at 2.23 Å and 2 Se at 2.35 Å, where Ge had 1 S at 2.43 Å and 2 Se at 2.56 Å, and lies 0.9 Å off the site.", "The defect's own relaxation in HSE06 gained 0.01 eV at +1, 0.03 eV at 0 and 0.01 eV at −1.", "The following capture's numbers are only for information, and aren't settled, since one of its two states isn't counted as stable. At a charge of 0 the defect can capture an electron from the conduction-band bottom, which frees 0.98 eV. The atoms then move, by 3.9 amu^½ Å in mass-weighted distance, and give 0.48 eV to phonons, so the emission peaks at 0.50 eV. Of that relaxation, 0.06 eV is the correction for the cell's size, mostly for the ions' polarisation beyond it. The motion and its forces are only those within the cell. By the forces that set off that motion, the phonons' mean energy is 22 meV, and so the Huang–Rhys factor is 22. That makes the band 0.24 eV wide at half its height in the cold, and 0.38 eV at 300 K. The two states' parabolas cross 0.13 eV up, which is the classical barrier to capture without light. Any error in HSE06's gap passes into these energies. This capture is at the level (0/−1), 0.48 eV above the valence-band top and 0.98 eV below the conduction-band bottom. That isn't among the levels above, since the state at a charge of 0 misses being stable by 0.00 eV where it comes nearest. In that state, with one unpaired electron and 41% of the atoms' spin on one Ga, it has 1 S at 2.40 Å and 2 Se at 2.54 Å, where Ge had 1 S at 2.43 Å and 2 Se at 2.56 Å.", "The levels on the other sites are only for information, and are from r²SCAN+rVV10's energies in the first supercell, counted from HSE06's valence-band top. On Ge2 it costs as much in mid-gap, and has (+1/0) unsettled at 0.21 eV; (0/−1) at 0.50 eV. On Ge1 it costs 0.09 eV more in mid-gap, and has (+1/0) at 0.33 eV; (0/−1) at 0.52 eV."]}, "run_times": {"this_property": ["Our DFT code, r²SCAN single point (16 atoms, 32 k-points): 13 s on 4 vCPUs (AMD EPYC).", "Our DFT code, r²SCAN single point (16 atoms, 140 k-points): 18 s on 16 vCPUs (AMD EPYC).", "Our DFT code, r²SCAN single point with band energies, 3 runs (16 atoms): from 8 s (60 k-points, bands at 4 k-points) to 20 s (32 k-points, bands at 133 k-points) on 16 vCPUs (AMD EPYC), summing to 41 s.", "Our DFT code, r²SCAN single point with band energies (16 atoms, 32 k-points, bands at 15 k-points): 17 s on 4 vCPUs (AMD EPYC).", "Our DFT code, HSE06 single point with band energies (16 atoms, 60 k-points, bands at 9 k-points): 6.8 min on 32 vCPUs (AMD EPYC).", "Our DFT code, r²SCAN DFPT Γ-point phonons, permittivity and Born charges with their ground state (16 atoms, 84 k-points, 216-point k-mesh for the density and further k-points of its own for the field's response): 7.6 min on 16 vCPUs (AMD EPYC).", "pydefect, finite-size charge corrections, 46 runs: 2 to 6 s each on 4 vCPUs (AMD EPYC), summing to 2.2 min.", "Its runs, timed or not, include those on the perfect crystal, and the semilocal search for the defect's structures."]}}